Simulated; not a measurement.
{"formula": "HfHTeBr", "space_group": "R3m", "property": "orbital make-up of the electronic states", "method": {"name": "r²SCAN+rVV10, with Löwdin's projections of the states", "program": "our DFT code", "known_error": "In our tests on 61 crystals, our DFT code and VASP agreed within 0.05 eV on a centre and 1 point on a share nine times in ten, but another choice of orbitals often changes a share by 10 to 60% of itself, and typically moves a centre by 0.1 eV, or by 0.3 for an early metal's d and 0.7 for a metal's p."}, "notes": ["Our DFT code projects the states on free atoms' orbitals, made orthogonal by Löwdin's method, and our own script averages over energy, so counts and shares are approximate.", "A shell's centre is the mean energy of the middle 80% of its filled states, over all its element's atoms, and its marks are the means around their 10% and 90% points. Its count includes its share of the bonds, so a formally empty shell has one too.", "Energies are from the valence-band top, and states are counted down to −12 eV, or −17 for Hf 5d, Te 5s, Te 5p and Br 4p. A shell may have gaps between its marks, so its centre is a mean and needn't be a level. Weight in a distant band can pull a mark far out, and the centre too.", "The shares of the highest filled and the lowest empty state are means over any states that are degenerate with them. Those within 0.3 eV can differ, since a flatter band nearby can outweigh that state.", "The rest of the states lies in shells that aren't named, such as most elements' outer s, or in no orbital, as between the atoms. Most metals' empty p shells aren't projected on, so their neighbours' counts and shares take in part of that weight.", "These states are calculated without spin–orbit coupling, which would split Br 4p, Hf 5d and Te 5p.", "The remaining notes are on the crystal's structure and ground state.", "The gap in r²SCAN+rVV10 is typically 20 to 30% too narrow, by our tests.", "With spin–orbit coupling a gap in r²SCAN+rVV10 is usually too narrow, so it needn't be nearer the real one than the gap without."], "values": {"filled_shells": {"Hf 5d": {"electrons_per_atom": 3.0, "centre_eV": -3.45, "lower_mark_eV": null, "upper_mark_eV": -0.5}, "H 1s": {"electrons_per_atom": 1.1, "centre_eV": -5.27, "lower_mark_eV": -7.0, "upper_mark_eV": -2.2}, "Te 5s": {"electrons_per_atom": 1.8, "centre_eV": -10.52, "lower_mark_eV": -11.7, "upper_mark_eV": -6.2}, "Te 5p": {"electrons_per_atom": 4.3, "centre_eV": -2.05, "lower_mark_eV": -4.7, "upper_mark_eV": -0.5}, "Br 4p": {"electrons_per_atom": 5.2, "centre_eV": -4.41, "lower_mark_eV": -6.2, "upper_mark_eV": -2.9}}, "shares_within_0.3_eV_of_the_valence_band_top_percent": {"Te 5p": 47, "Hf 5d": 47, "Br 4p": 2, "H 1s": 2, "Te 5s": 1, "the rest": 2}, "shares_within_0.3_eV_of_the_conduction_band_bottom_percent": {"Hf 5d": 67, "Te 5p": 13, "Br 4p": 10, "H 1s": 1, "Te 5s": 1, "the rest": 8}, "shares_of_the_highest_filled_state_percent": {"Te 5p": 51, "Hf 5d": 36, "H 1s": 5, "Br 4p": 4, "Te 5s": 1, "the rest": 3}, "shares_of_the_lowest_empty_state_percent": {"Hf 5d": 64, "Te 5p": 12, "Br 4p": 11, "H 1s": 1, "Te 5s": 1, "the rest": 11}}, "structure": {"cell": {"a": 3.649, "c": 21.648}, "sites": [["Hf", "3a", 0, 0, 0], ["H", "3a", 0, 0, 0.3349], ["Te", "3a", 0, 0, 0.577], ["Br", "3a", 0, 0, 0.7533]], "relaxed_in": "r²SCAN+rVV10", "starting_structure": "a calculated one from the Alexandria database"}, "ground_state": {"method": "r²SCAN+rVV10", "program": "our DFT code", "energy_above_hull_meV_per_atom": 0, "magnetic_order": "none"}, "notes_on_the_results": {"notes": ["Part of Hf 5d lies far down, among the s bands, which pull its lower mark down to −8.9 eV, so that isn't given as a value."]}, "run_times": {"this_property": ["Our DFT code, r²SCAN+rVV10 single point with density of states (4 atoms, 8×8×8 k-mesh, 18×18×18 k-mesh for the density of states): 20 s on 16 vCPUs (Intel Xeon)."]}}